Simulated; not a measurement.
{"formula": "Ba3V2O7", "space_group": "I4/mmm", "property": "barrier to an ion's migration", "of": {"ion": "Ba", "charge": 2, "mechanism": "interstitial", "path": "the easiest"}, "method": {"name": "r²SCAN+U (U = 1 eV on V) in a supercell, on paths from nudged elastic bands in the learned potential PET-OMat", "program": "The DFT code, with UPET 0.3.1 and ASE 3.30 for the paths", "known_error": "For insulators' own interstitials we have compared only four barriers with measurements, and plain r²SCAN was 0.2 to 0.4 eV too low for F in three fluorites, and 0.06 for Ag in AgBr; the highest of those barriers is about 1.0 eV; none of those tests was on a magnet."}, "notes": ["The barrier is the least energy, above the lowest form of one isolated interstitial, at which the hops that were found join into an endless path. The energy to make the interstitial, its binding to other defects, and zero-point motion are left out.", "The supercell has 48 atoms and repeats every 8.1 Å, with the crystal's lattice held. The interstitial is made by adding Ba²⁺, against a uniform background charge, so no polaron goes with it.", "The potential's own figures and the hops' lengths come from structures that the learned potential PET-OMat relaxed and DFT didn't. The potential was trained on PBE, and has no notion of charge.", "Within one search, any second potential only recalculates the energies, with no atom moved, and its figures aren't given here.", "The search follows a limited number of forms and hops, and can miss a lower path.", "Fixed settings of the search for hops, unless a run says otherwise: BFGS relaxes the defect's forms to 0.015 eV/Å or for 150 steps, whichever comes first. Each hop is first relaxed halfway along, in up to 5 of the roomiest ways past the atoms in between. Only hops that may bear on a barrier, and a few more, get a band, by one of those ways. Another way gets one only if its middle lies below that band's top, so a lower way can be missed. A band starts with 5 to 9 images between its ends, and has springs of 1 eV/Å² and the improved tangent. FIRE moves it to 0.3 eV/Å or for 25 steps, and then, with its top image climbing and looser limits for the others, to 0.04 eV/Å or for 80 steps. A band that passes a resting place is split there. A top image that hasn't settled is then moved on its own, by BFGS. A hop is given up if its ends relax to other places, if over 0.12 eV/Å is left on its top image, or if an atom jumps over 2.2 Å between images. In a larger cell BFGS relaxes each form and saddle to 0.01 eV/Å or for 110 steps, with a saddle kept from moving along its unstable mode, or along its band if none is found. It counts as lost there if its fastest atom's distance to one of its 4 nearest neighbours changes by over 0.3 Å. Any band still running 120 minutes into the search is stopped, and so is any relaxation at 180 minutes.", "Fixed settings of the denser bands in PET-OMat: up to 12 hops that still have no saddle, and may decide the easiest path or the barrier that was asked for, get such bands from two starts, and keep the lower. Those have 7 to 35 images between their ends, whatever number the run has set, and springs of 5 eV/Å². FIRE moves them whole for up to 250 steps, and only then do their top images climb, by BFGS. They are given up 220 minutes into the search, and in this potential the search's other two limits on time are 180 minutes longer than usual.", "Fixed settings of DFT's correction of a hop: it takes up to 10 quasi-Newton steps, which start from the potential's force constants and move no atom over 0.2 Å. They end once the next is predicted to change the energy by under 0.02 eV, or 0.06 after the last that is allowed, and that change is added. A saddle whose first forces reach 0.15 eV/Å (rms) is also tested by a step off it, if any step is left.", "The remaining notes are on the crystal's structure and ground state.", "r²SCAN+U can choose the wrong magnetic order, or give one to a crystal that really has none.", "A U can give moments to a compound with one d electron that really has none, as it does the metal SrVO₃, and VO₂, whose ions really pair."], "caution": "Some of these results are doubtful; see the notes after them.", "values": {"barrier_eV": 1.36, "path_crosses_the_crystal": "in the ab plane", "hops_calculated_in_DFT": [{"between": "two like interstitial sites", "atoms_move_by_Å": [2.5, 2.5], "saddle_above_the_lowest_form_eV": 1.36}], "neighbours_of_the_ion_that_moves_farthest": {"at_the_limiting_saddle": "4 O at 2.37 to 2.56 Å, 1 more O at 3.20 Å and 2 V at 3.37 Å", "nearest_other_atom_there": "Ba at 2.85 Å", "nearest_O_there_had_they_not_moved": "2.19 to 2.60 Å", "nearest_O_when_it_is_on_its_lattice_site": "9 at 2.69 to 2.85 Å"}, "by_the_learned_potential_alone": {"barrier_without_size_correction_eV": null, "energies_along_the_limiting_hop_without_size_correction_eV": [0.02, 0.52, 1.48, 1.76, 1.36, 0.51, 0.07], "limiting_hop_bows_by_Å": 0.0}}, "structure": {"cell": {"a": 4.03, "c": 20.74}, "sites": [["Ba", "2a", 0, 0, 0], ["Ba", "4e", 0, 0, 0.1796], ["V", "4e", 0, 0, 0.4054], ["O", "2b", 0, 0, 0.5], ["O", "4e", 0, 0, 0.3169], ["O", "8g", 0, 0.5, 0.0938]], "relaxed_in": "r²SCAN+U (U = 1 eV on V)", "starting_structure": "a calculated one from the Open Quantum Materials Database"}, "ground_state": {"method": "r²SCAN+U", "program": "dft", "energy_above_hull_meV_per_atom": 52, "magnetic_order": "antiferromagnetic"}, "notes_on_the_results": {"notes": ["Those differ slightly, which adds to the error of any difference between the runs, and can by itself fail a check.", "In PET-OMat the perfect supercell is slightly unstable: relaxed from small random shifts, its atoms end up to 0.10 Å from their sites, and its energy falls by 1.5 meV per atom, or 0.07 eV in all. The hops are those of the distorted supercell, with one of each kind standing for the rest, though sites that should be alike differ by 0.07 eV.", "As the potential relaxes it in this supercell, without DFT, the interstitial is at (0.00, 0.50, 0.25), with 4 O at 2.48 Å and 4 Ba at 2.89 Å.", "The barrier isn't corrected for the strain between the defect and its periodic copies, which is often worth 0.1 eV. The potential's correction, from a cell of 288 atoms (15.7 Å), wasn't applied, since its energies shift there against each other by up to 0.95 eV, which is more than strain would explain, so the cell's size may matter more than usual. With the larger cell's energies, the potential's own barrier would go from 1.76 to 0.81 eV. No elastic band was run there, and its forms and saddles were only relaxed again, so one of them may have turned into another. By a sum over point charges, the charge's interaction with its copies makes the barrier too high by about 1.3 eV divided by the static permittivity, which wasn't calculated.", "The supercell's net moment is 0.0 μB with the interstitial at rest, and 0.0 at the saddle. Each was started from one pattern of spins, and other states of the spins or orbitals, which weren't searched, could shift the barrier.", "On the potential's interstitial and saddle, r²SCAN+U found forces of 0.60 eV/Å (rms). Relaxing them in r²SCAN+U moved atoms by up to 0.21 Å. That took 6 steps for the interstitial and 4 steps for the saddle.", "Of 4 candidate hops, the potential has a finished band for 1. The search dropped 1 of the 4 beforehand, for lying over about 5 eV halfway or for sliding to another resting place. Those with no finished band include one of 2.84 Å along ⟨110⟩, whose roughly relaxed middle lies at 2.83 eV.", "No barrier is given for all three directions, since DFT didn't settle the saddle in 10 steps from the learned potential's structure.", "The potential's own barrier has no value, since the top of a hop that may decide the barrier changes from 1.76 to 0.81 eV between supercells of 48 and 288 atoms. Taken as they stand, its energies give 1.76 eV in this supercell. PET-OMat learned the oxides and fluorides of V with a Hubbard U. PET-OMat takes no spins as input, and learned mostly from parallel ones.", "The remaining notes are on the crystal's structure and ground state.", "The lowest calculated mixture of competing phases rests on the fitted energy of V, with which that metal's compounds are usually off by 0.1 eV for each of its atoms, and seldom by over 0.3. Alloys and other metal-rich compounds of V are left out in r²SCAN+U, and one of them might lower the mixture."]}, "run_times": {"this_property": ["The learned potential PET-OMat, relaxations and nudged elastic bands for an interstitial's hops, then single points of the smaller cell in MACE-MPA-0 (49 atoms, at least 1 path, minima and saddles relaxed again with 289 atoms): 3.0 min on 16 vCPUs (AMD EPYC).", "The learned potential PET-OMat, finite-difference Hessian to precondition DFT's steps, 2 runs (49 atoms): 26 to 28 s each on 4 vCPUs (AMD EPYC).", "r²SCAN+U single point, 10 runs (49 atoms, 9 k-points, spin-polarised, charged cell): 1.7 to 14 min each on 16 vCPUs (AMD EPYC), summing to 51 min.", "r²SCAN+U single point, 3 runs (49 atoms, 9 k-points, spin-polarised, charged cell): 42 to 71 s each on 16 vCPUs (AMD EPYC), summing to 3.0 min.", "Together these used 15 vCPU-hours."]}}